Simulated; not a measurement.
{"fragment": "H", "formula": "H", "covered_by": "CO*, 9 in the cell, or 5.6 a nm²", "face": "Ir(111)", "about": "Part of a network of reactions for the thermal atomic layer deposition of Ir on itself. The slab was cut from the crystal at rev-vdW-DF2's lattice (a = 3.859 Å), and is 11.1 Å thick, with its lowest 67% of atoms held. In rev-vdW-DF2's tests of this slab with Cl, CO and an adatom, a finer k-mesh than the energies' moved an energy of adsorption by up to 0.02 eV (1.0%), a wider cell (where the site was the same) by 0.05 eV (2.3%), and more held layers by 0.06 eV (2.9%), where the percentages are of those energies' mean size.", "method": "Plane-wave PAW DFT in our DFT code. rev-vdW-DF2 made the structures and vibrations, from starts that learned potentials proposed, and r²SCAN+rVV10, optB88-vdW and RPBE are single points on those structures. optB88-vdW is close kin to rev-vdW-DF2, so their agreement shows little. RPBE has no dispersion, so it binds large fragments too weakly, to the slab and to each other. A star marks what is adsorbed. Energies are electronic, with no zero-point energy unless they say so. PET-MAD ran with D3 dispersion. The slab is Ir150, with its lowest 100 atoms held, in a cell of 1.61 nm² by 27.5 Å, with a dipole correction. Its k-mesh is 2×2 shifted for structures and 3×3 shifted for energies, which are extrapolated from a Gaussian smearing of 0.2 eV. Each energy had a search for lower electronic states. rev-vdW-DF2's also tested for a magnet, and the other methods have spin only where it found one. In a bond or a structure the slab's atoms are marked (s) and the layer's (l), and z is from the slab's highest atom under the layer alone. Atoms count as bonded within 1.22 times the sum of their covalent radii plus 0.1 Å, and hollows of different stacking aren't told apart. Wavenumbers are with the slab held still, so by the reduced mass the stretch of a bond to one of its atoms is too low, by up to about half where that atom is much the lighter. The layer is held still too, so the stretch of a heavy atom's bond to one of its light atoms can be several times too low. The layer's copies are spectators, and whatever the equation names is added to them. Every structure has that same count, which stay whole on the slab but are arranged anew, and its energy is taken against the layer alone, as its own search arranged it, which needn't be the lowest way. What is added can squeeze the spectators into the rest of a small cell, which can cost more than on a wide face at this coverage. Only a metal atom that is added, bare or in a complex, may bond to spectators, and not if one of its ligands is their like. Any other bond to one counts as another species, and so as another step. Whether such a layer would form, or last at a process's temperature, isn't tested here.", "the_layer_alone_in_rev-vdW-DF2": {"copies_by_their_bonds": {"C to 1 Ir": 9}}, "known_errors": ["Against 9 binding energies of H, O and small molecules on Ru, Rh and Ir, derived from measurements, the mean absolute error was 0.33 eV (29% of the mean size) in rev-vdW-DF2, 0.49 (43%) in r²SCAN+rVV10, 0.33 (29%) in optB88-vdW and 0.29 (25%) in RPBE. In rev-vdW-DF2, all of them were too strong. RPBE's error is mostly that of NH₃ and two alkanes, which it binds too weakly or not at all. In rev-vdW-DF2, 7 differences between them of over 0.2 eV (0.61 on average) were 25% off, and 100% had the right sign. So rev-vdW-DF2 missed our pass mark (0.2 eV and 25%, with differences under 50% off and 85% right in sign). Trends between faces are barely tested. No measured case had a halogen, a precursor or a large ligand, or was on Mo or a compound.", "That check is of clean faces. Among spectators only two values were checked, water's binding among O on Ru and CO's barrier to burning among O on Rh (with 0.44 of a layer, against the measured 0.5), and the mean absolute error was 0.18 eV (20% of the mean size) in rev-vdW-DF2, 0.33 (37%) in r²SCAN+rVV10, 0.18 (21%) in optB88-vdW and 0.27 (30%) in RPBE. These are too few for a pass.", "A lower arrangement may exist. A fragment that is no step's reactant has seldom had such a start.", "Of 161 random states and tops on covered faces, a search twice as long from another seed found one lower by over 0.1 eV for 29 (18%), by 1.12 eV at most, and only a higher one for 25. It found one for 1 of the 2 that had none.", "In 14 random cases with no spin in the narrower cells, VASP's r²SCAN+rVV10 gave the saddles' heights over their two ends within 0.008 eV of this program's on average (1.0% of their mean size), and 0.04 eV at worst."], "search": "The learned potential PET-MAD relaxed 73 starts, and then 32 changes to the lowest. Some were set aside, as it bonded to a spectator (5 starts). Another learned potential relaxed the lowest again. DFT relaxed 4 of the proposed structures.", "reaction": "0.5 H2(g) → H*", "its_energy_eV": {"covered": {"rev-vdW-DF2": -0.44, "r²SCAN+rVV10": -0.55, "optB88-vdW": -0.42, "RPBE": -0.3, "range": "0.25 eV, 58% of their mean size (0.13 eV without RPBE)", "signs": "agree"}, "clean": {"rev-vdW-DF2": -0.5, "r²SCAN+rVV10": -0.62, "optB88-vdW": -0.47, "RPBE": -0.37}}, "rise_from_the_clean_face_eV": {"rev-vdW-DF2": 0.06, "r²SCAN+rVV10": 0.07, "optB88-vdW": 0.05, "RPBE": 0.08, "range": "0.03 eV, of values near zero (0.02 eV without RPBE)", "signs": "agree"}, "in_rev-vdW-DF2": {"bonded": "H to 1 Ir", "bonded_on_the_clean_face": "H to 1 Ir", "bonds_to_the_slab_Å": {"H1–Ir(s)": [1.6]}, "bader_charge_e": -0.06, "work_function_eV": {"the_layer_alone": 6.1, "with_it": 6.09}, "wavenumbers_cm-1": "403 474 2107", "to_the_nearest_spectators_Å": ["H1–C(l) 2.93", "H1–C(l) 4.47", "H1–C(l) 4.49"], "structure_Å": "H1 0.00 0.00 1.43; Ir(s) -0.04 0.08 -0.17; C(l) -1.45 2.51 1.84; C(l) 3.94 -2.09 1.82; C(l) -0.16 -4.47 1.83"}, "notes": ["Some of the clean face's values are from a cell of another width."], "run_times": ["a search for a fragment's layers with the learned potential PET-MAD (212 atoms): 5,103 s on 16 vCPUs (AMD EPYC).", "anneals by molecular dynamics, and relaxations with a learned potential, and not DFT (168 atoms): 141 s on one shared H100.", "relaxations with a learned potential, and not DFT, 2 runs (168 to 169 atoms): 1 s each on one shared H100.", "rev-vdW-DF2 relaxation of a slab in our DFT code, 8 runs (168 to 169 atoms): 173 to 668 s each on 16 vCPUs (AMD EPYC, Intel Xeon).", "a run of our DFT code that needed more memory, 2 runs (168 to 169 atoms): 475 s each on 16 vCPUs (Intel Xeon).", "rev-vdW-DF2 single point on a slab in our DFT code, with a search for lower electronic states, 2 runs (168 to 169 atoms): 702 to 722 s each on 32 vCPUs (AMD EPYC, Intel Xeon).", "a search for a fragment's poses with the learned potential PET-MAD (151 atoms): 114 s on 16 vCPUs (AMD EPYC).", "a search for a fragment's poses among spectators with the learned potential PET-MAD (169 atoms): 453 s on 16 vCPUs (Intel Xeon).", "r²SCAN+rVV10 single point on a slab in our DFT code, with a search for lower electronic states, 2 runs (168 to 169 atoms): 873 to 875 s each on 16 vCPUs (AMD EPYC, Intel Xeon).", "optB88-vdW single point on a slab in our DFT code, with a search for lower electronic states, 2 runs (168 to 169 atoms): 376 to 447 s each on 16 vCPUs (Intel Xeon).", "RPBE single point on a slab in our DFT code, with a search for lower electronic states, 2 runs (168 to 169 atoms): 168 to 234 s each on 16 vCPUs (AMD EPYC, Intel Xeon).", "rev-vdW-DF2 single point on a slab in our DFT code, with a search for lower electronic states (168 atoms): 240 s on 16 vCPUs (Intel Xeon).", "rev-vdW-DF2 force constants of an adsorbate by finite differences in our DFT code (169 atoms): 1,021 s on 16 vCPUs (Intel Xeon)."]}